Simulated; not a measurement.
{"formula": "C2H5N5", "space_group": "P2_1/c", "property": "spin–orbit splittings at the band edges", "method": {"name": "r²SCAN with spin–orbit coupling", "program": "dft", "known_error": "In our tests on 11 semiconductors with no atom heavier than tellurium, r²SCAN's split-off energies were typically 5% under the measured ones (in Carrier and Wei, arXiv:cond-mat/0403409), while its gaps are usually too narrow, and its spin splittings have had only one test against measurement (Sakano et al., arXiv:1205.3005)."}, "notes": ["The bands, and so the gap, were made self-consistent with spin–orbit coupling, with no atom moved.", "The crystal has an inversion, which with time reversal keeps every level twofold, so no band's spins are split.", "Coordinates of k are in the reciprocal axes of the conventional cell.", "The remaining notes are on the crystal's structure and ground state.", "In a crystal of molecules, the gap in r²SCAN+rVV10 was typically 35 to 45% narrower than by G₀W₀ in our tests."], "caution": "The crystal's structure or ground state is in some doubt; see the notes after the results.", "structure": {"cell": {"a": 6.045, "b": 5.911, "c": 12.276, "beta": 114.71}, "sites": [["C", "4e", 0.1336, 0.1877, 0.1535], ["C", "4e", 0.1607, 0.0604, 0.9047], ["H", "4e", 0.1509, 0.5323, 0.1632], ["H", "4e", 0.2507, 0.5659, 0.0079], ["H", "4e", 0.2877, 0.5722, 0.8804], ["H", "4e", 0.3418, 0.1325, 0.9456], ["H", "4e", 0.4282, 0.1046, 0.7212], ["N", "4e", 0.042, 0.6709, 0.6499], ["N", "4e", 0.1142, 0.6648, 0.4051], ["N", "4e", 0.2325, 0.5143, 0.6885], ["N", "4e", 0.2471, 0.1123, 0.6637], ["N", "4e", 0.2905, 0.6666, 0.9507]], "relaxed_in": "r²SCAN+rVV10", "starting_structure": "a measured one from the Crystallography Open Database"}, "values": {"r²SCAN_gap_without_the_coupling_eV": 4.23, "r²SCAN_gap_with_the_coupling_eV": 4.23, "valence_top_at": "near k = (0, 0.5, 0.08)", "conduction_bottom_at": "zone-boundary point k = (0.5, 0, 0)", "valence_spin_splitting_meV": 0, "valence_spin_splitting_coefficient_α_eV_Å": 0, "conduction_spin_splitting_meV": 0, "conduction_spin_splitting_coefficient_α_eV_Å": 0}, "ground_state": {"method": "r²SCAN+rVV10", "program": "dft", "energy_above_hull_meV_per_atom": 218, "magnetic_order": "none"}, "notes_on_the_results": {"notes": ["Without the coupling, neither edge is a threefold level that lies clear of the other bands, so no split-off energy is given.", "The remaining notes are on the crystal's structure and ground state.", "Another structure of this formula, a measured one (COD 2017503) in space group P3_1, made of separate C₂H₅N₅ molecules whose atoms are bonded differently, lies 12 meV per atom below the crystal."]}, "run_times": {"this_property": ["r²SCAN single point (48 atoms, 24 k-points): 17 s on 4 vCPUs (Intel Xeon).", "r²SCAN single point (48 atoms, 100 k-points): 14 s on 16 vCPUs (Intel Xeon).", "r²SCAN single point with band energies, 3 runs (48 atoms, 24 k-points): from 12 s (bands at 37 k-points) to 16 s (bands at 74 k-points) on 16 vCPUs (Intel Xeon), summing to 43 s.", "r²SCAN+SOC single point with band energies (48 atoms, 24 k-points, with a search for the band edges over many further k-points): 41 s on 16 vCPUs (Intel Xeon).", "Together these used 27 vCPU-minutes."]}}